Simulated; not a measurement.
{"formula": "ScTi5Sn3", "space_group": "P6_3/mcm", "property": "magnetic ground state among collinear orders", "method": {"name": "r²SCAN", "program": "dft", "known_error": "On metals with no moment on V to Ni or in an f shell in our tests, it told rightly whether a magnet has a net moment or is an antiferromagnet in 4 of 7, gave moments to 7 of 18 that have no magnetic order, and made weak magnets' moments several times too large. Its competing phases and elements may have used any of our builds. Put on one zero, their energies agreed within 0.13 meV per atom in nine of ten, but about one magnetic run in fifty ended in another state."}, "notes": ["The moments are spins alone, and a site's is that within a sphere whose radius is about 0.4 of its atom's shortest bond.", "A label such as Ti1 counts that element's sites, in the structure's order.", "The values with spin–orbit coupling rest on a further run, with no atom moved and the spins started along c. All the others leave it out.", "r²SCAN can give a metal moments that are too large, or that the real one lacks, and can choose the wrong order."], "caution": "Some of these results are doubtful; see the notes after them.", "structure": {"cell": {"a": 8.283, "c": 5.746}, "sites": [["Sc", "2b", 0, 0, 0], ["Ti", "4d", "1/3", "2/3", 0], ["Ti", "6g", 0.3399, 0, 0.25], ["Sn", "6g", 0.6671, 0, 0.25]], "relaxed_in": "r²SCAN", "starting_structure": "a calculated one from the Alexandria database"}, "values": {"magnetic_order": "antiferromagnetic", "kind_of_order_is_decided_in_this_method": true, "net_moment_μB_per_formula_unit": 0.0, "site_moments_μB": {"Sc": [0.07, -0.07], "Ti1": [0.68, -0.68], "Ti2": [0.84, -0.84, 0.0]}, "with_spin_orbit": {"sizes_of_spin_moments_μB": {"Ti": {"from": 0.0, "to": 0.84}}}, "without_it_on_the_same_k_points": {"sizes_of_spin_moments_μB": {"Ti": {"from": 0.0, "to": 0.84}}}, "list_of_orders": [{"order": "the ground state's order (spins opposed in half of the Ti1–Ti1 pairs at 2.87 Å, all of the Ti1–Ti2 pairs at 3.08 Å and none of the Ti1–Ti1 pairs at 4.77 Å)", "energy_meV_per_magnetic_atom": -16.2}, {"order": "spins opposed in half of the Ti1–Ti1 pairs at 2.87 Å, half of the Ti1–Ti2 pairs at 3.08 Å and 1/3 of the Ti1–Ti1 pairs at 4.77 Å", "energy_meV_per_magnetic_atom": -10.7}, {"order": "spins opposed in half of the Ti1–Ti1 pairs at 2.87 Å, half of the Ti1–Ti2 pairs at 3.08 Å and all of the Ti1–Ti1 pairs at 4.77 Å", "energy_meV_per_magnetic_atom": -9.9}, {"order": "parallel spins (0.2 μB on only 2/5 of the Ti)", "energy_meV_per_magnetic_atom": 0}]}, "ground_state": {"method": "r²SCAN", "program": "dft", "energy_above_hull_meV_per_atom": 71}, "notes_on_the_results": {"notes": ["By their coarse meshes of k-points, the list's energies can be several meV off.", "Spins are opposed in half of the Ti1–Ti1 pairs at 2.87 Å and in all of the Ti1–Ti2 pairs at 3.09 Å. The spins form alternating (001) layers, 1.4 to 2.9 Å apart.", "This is the lowest state found from 15 collinear starts. The list's distances and energies, per magnetic atom, are from rougher runs with fewer k-points, on the structure relaxed from parallel spins. With the two compared states relaxed and with the full k-points, this state lies 22 meV per magnetic atom below the state whose large Ti spins are parallel. The list leaves out the state without moments, which lies at +0.6. The atoms that count as magnetic here are 7/10 of the Ti.", "In its magnetic order, a distortion shifts atoms by up to 0.03 Å, which is averaged out in the structure that is given."]}}